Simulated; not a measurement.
{"formula": "Ba4Sn3VO12", "space_group": "I4/mmm", "property": "band gap", "method": {"name": "HSE06, without phonons or spin–orbit coupling, but for the values that name the coupling", "program": "dft", "known_error": "In our tests on seven magnetic oxides of Ti or V, HSE06's gap was 0.9 to 2.2 eV wider than the measured one."}, "notes": ["Whether the gap is direct is left open, since the calculated cell is nearly 4 copies of a smaller one, whose bands it folds together.", "Excitations within a partly filled d shell can absorb light far below this gap.", "That is with the moments along c, and is only an estimate, since a magnet's band edges may be other states in the two methods.", "The remaining notes are on the crystal's structure and ground state.", "r²SCAN+U can choose the wrong magnetic order, or give one to a crystal that really has none.", "A U can give moments to a compound with one d electron that really has none, as it does the metal SrVO₃, and VO₂, whose ions really pair.", "With a U, an order of the d orbitals can distort a crystal far more than it really does."], "caution": "The crystal's structure or ground state is in some doubt; see the notes after the results.", "structure": {"cell": {"a": 8.209, "c": 8.122}, "sites": [["Ba", "8f", 0.25, 0.25, 0.25], ["Sn", "2a", 0, 0, 0], ["Sn", "4c", 0, 0.5, 0], ["V", "2b", 0, 0, 0.5], ["O", "4d", 0, 0.5, 0.25], ["O", "4e", 0, 0, 0.265], ["O", "8i", 0.2476, 0, 0], ["O", "8j", 0.2535, 0.5, 0]], "relaxed_in": "r²SCAN+U (U = 1 eV on V)", "starting_structure": "a calculated one from the Alexandria database"}, "values": {"band_gap_eV": 2.85, "gap_type": null, "least_direct_gap_eV": null, "band_gap_with_spin_orbit_eV": 2.85, "sizes_of_the_largest_moments_within_atomic_spheres_μB": {"V": 0.81}}, "ground_state": {"method": "r²SCAN+U", "program": "dft", "energy_above_hull_meV_per_atom": 49, "band_gap_eV": 1.23, "band_gap_with_spin_orbit_eV": 1.23, "magnetic_order": "ferromagnetic", "kind_of_order_is_decided_in_this_method": false}, "notes_on_the_results": {"notes": ["Spin–orbit coupling doesn't change the gap in r²SCAN+U on this structure, and so is taken not to change HSE06's.", "The remaining notes are on the crystal's structure and ground state.", "The crystal's relaxation began in space group Im-3m with 20 atoms in the primitive cell, and didn't keep that symmetry.", "The magnetic order is undecided, since the lowest states are too close to rank with confidence. The spins lie 7.1 Å or more apart and hardly couple, so they would be paramagnetic at all but the lowest temperatures.", "The gap depends on the order: in r²SCAN+U and on the same k-points, another state, with opposed spins and no net moment, has a gap that is 0.08 eV wider."]}, "run_times": {"this_property": ["HSE06 single point with band energies (20 atoms, 3×3×3 k-mesh, bands at 4 k-points, spin-polarised): 31 s on 16 vCPUs (AMD EPYC)."]}}